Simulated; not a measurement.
{"fragment": "SiBr3", "formula": "SiBr3", "face": "tetragonal MoSi₂(110)", "about": "Part of a network of reactions for the thermal atomic layer deposition of MoSi2 on itself. The slab was cut from the crystal at rev-vdW-DF2's lattice (a = 3.215, c = 7.867 Å), and is 6.8 Å thick, with its lowest 50% of atoms held and Mo and Si outermost. In rev-vdW-DF2 its surface energy is 8% above that of the lowest face that was tried, (112), at chemical potentials midway between those of the film's equilibria with its two neighbouring solids. In rev-vdW-DF2's tests of this slab with Cl, CO and an adatom, a finer k-mesh than the energies' moved an energy of adsorption by up to 0.005 eV (0.2%), a wider cell (where the site was the same) by 0.007 eV (0.3%), and more held layers by 0.04 eV (2.1%), where the percentages are of those energies' mean size. The film is taken to be this form of the crystal, though it may grow in another, or be amorphous.", "method": "Plane-wave PAW DFT. rev-vdW-DF2 made the structures and vibrations, from starts that learned potentials proposed, and r²SCAN+rVV10, optB88-vdW and RPBE are single points on those structures. optB88-vdW is close kin to rev-vdW-DF2, so their agreement shows little, and RPBE has no dispersion, so it binds large fragments too weakly. A star marks what is adsorbed. Each fragment is alone in its cell on a clean face, where a film that grows is crowded and rough. Energies are electronic, with no zero-point energy unless they say so. The slab is Mo28Si56, with its lowest 42 atoms held, in a cell of 1.25 nm² by 25 Å, with a dipole correction. Its k-mesh is 2×2 shifted for structures and 3×3 for energies, which are extrapolated from a Gaussian smearing of 0.2 eV. Each energy had a search for lower electronic states. rev-vdW-DF2's also tested for a magnet, and the other methods have spin only where it found one. Free molecules and solids were relaxed in rev-vdW-DF2 too, in cells and meshes of their own, and each method has one cutoff for them and the slab. Atoms count as bonded within 1.22 times the sum of their covalent radii plus 0.1 Å, and hollows of different stacking aren't told apart. Wavenumbers are with the slab held still, so by the reduced mass the stretch of a bond to one of its atoms is too low, by up to about half where that atom is much the lighter.", "search": "The learned potential PET-MAD relaxed 112 starts, which were made by docking it at random sites. It then tried 64 changes to the lowest. Another learned potential relaxed 144 more starts. DFT relaxed 5 of the proposed structures.", "known_errors": ["Against 9 binding energies of H, O and small molecules on Ru, Rh and Ir, derived from measurements, the mean absolute error was 0.33 eV (29% of the mean size) in rev-vdW-DF2, 0.49 (43%) in r²SCAN+rVV10, 0.33 (29%) in optB88-vdW and 0.29 (25%) in RPBE. In rev-vdW-DF2, all of them were too strong. RPBE's error is mostly that of NH₃ and two alkanes, which it binds too weakly or not at all. In rev-vdW-DF2, 7 differences between them of over 0.2 eV (0.61 on average) were 25% off, and 100% had the right sign. So rev-vdW-DF2 missed our pass mark (0.2 eV and 25%, with differences under 50% off and 85% right in sign). Trends between faces are barely tested. No measured case had a halogen, a precursor or a large ligand, or was on Mo or a compound.", "A random 75 early fragments were searched again, about three times as hard and from another seed. In rev-vdW-DF2 that found a state over 0.1 eV lower (3% of a mean formation energy) in 6 of them, by at most 0.8 eV. The larger ones among them had had about 50 to 65 starts on PET-MAD, where later ones have 112."], "first_starts_that_became_something_else_on_PET-MAD": {"SiBr2* + Br*": 9, "3 Br* + Si*": 2}, "formation_energy_eV": {"reaction": "3 HBr(g) + SiH4(g) → SiBr3* + 3.5 H2(g)", "rev-vdW-DF2": -4.49, "r²SCAN+rVV10": -4.43, "optB88-vdW": -4.52, "RPBE": -3.0, "range": "1.52 eV, 37% of their mean size (0.09 eV without RPBE)", "signs": "agree"}, "in_rev-vdW-DF2": {"bonded": "Br to 1 Mo (×2); Si to 1 Mo and 1 Si", "bonds_to_the_slab_Å": {"Br1–Mo(s)": [2.73], "Si2–Mo(s)": [2.48], "Si2–Si(s)": [2.76], "Br4–Mo(s)": [2.75]}, "own_bonds_Å": {"Br1–Si2": 2.56, "Si2–Br3": 2.26, "Si2–Br4": 2.6}, "bader_charge_e": -0.6, "bader_charges_e": {"Br1": -0.5, "Si2": 1.0, "Br3": -0.62, "Br4": -0.49}, "work_function_eV": {"clean": 4.45, "with_it": 4.92}, "d_band_centre_of_the_bonded_atoms_when_clean_eV": -0.11, "largest_move_of_a_slab_atom_Å": 0.22, "wavenumbers_cm-1": "37 45 48 71 94 107 121 123 129 179 224 425", "poses_and_their_eV_above_it_on_the_structures_mesh": [["Br to 1 Mo (×2); Si to 1 Mo and 1 Si", 0.0], ["Si to 1 Mo and 1 Si; Br to 1 Mo (×2)", 0.04], ["Si to 1 Mo; Br to 1 Mo", 0.22], ["Br to 1 Mo; Si to 1 Mo", 0.22], ["Br to 1 Mo (×3); Si to 1 Si", 0.28]], "structure_Å": "Br1 0.00 0.00 2.53; Si2 0.16 -2.53 2.17; Br3 -0.34 -3.13 4.29; Br4 2.73 -2.29 2.53; Mo(s) 0.24 0.87 -0.05; Si(s) 1.16 -1.52 -0.20; Mo(s) -0.52 -3.45 -0.03; Mo(s) 3.65 -2.08 -0.05"}, "run_times": ["a search for a fragment's poses with the learned potential PET-MAD (88 atoms): 401 s on 16 vCPUs (AMD EPYC).", "relaxations with a learned potential, and not DFT (88 atoms): 21 s on one shared H100.", "rev-vdW-DF2 relaxation of a slab, 6 runs (84 to 88 atoms): 23 to 94 s each on 16 vCPUs (AMD EPYC, Intel Xeon).", "rev-vdW-DF2 single point on a slab, with a search for lower electronic states, 3 runs (84 to 88 atoms): 23 to 356 s each on 16 vCPUs (AMD EPYC, Intel Xeon).", "r²SCAN+rVV10 single point on a slab, with a search for lower electronic states, 2 runs (84 to 88 atoms): 89 to 173 s each on 16 vCPUs (AMD EPYC, Intel Xeon).", "optB88-vdW single point on a slab, with a search for lower electronic states, 2 runs (84 to 88 atoms): 34 to 76 s each on 16 vCPUs (AMD EPYC, Intel Xeon).", "RPBE single point on a slab, with a search for lower electronic states, 2 runs (84 to 88 atoms): 37 to 61 s each on 16 vCPUs (AMD EPYC, Intel Xeon).", "rev-vdW-DF2 force constants of an adsorbate by finite differences in the DFT code (88 atoms): 366 s on 16 vCPUs (AMD EPYC)."]}